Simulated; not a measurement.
{"molecule": "Rh(NH2)3", "what": "The cross section and rate for the ionisation of triamidorhodium by electrons, with its polarisability, in the gas", "formula": "H6N3Rh", "ligands": {"NH2": "amido"}, "about": "Each species is calculated as one molecule in vacuum, in its lowest form found. Molecules are chosen to fill series, and some have never been made.", "series": ["The ions of M(NH2)3, in the gas", "The ions of RhX3, in the gas", "The ions of RhF₃₋ₙ(NH2)ₙ, in the gas", "The ions of RhCl₃₋ₙ(NH2)ₙ, in the gas", "The ions of Rh(NH2)ₙ, in the gas", "The ions of Rh(NH2)₃₋ₙ(OAc)ₙ, in the gas"], "method": {"structure": "The lowest form found of the neutral, a singlet, from starts that the learned potential OrbMol-v2 proposed. It was relaxed in ωB97X-D3(BJ), in PySCF.", "cross_section": "The binary-encounter-Bethe (BEB) model of Kim and Rudd (Phys. Rev. A 50, 3954), a formula with no fitted constant, on the binding and kinetic energies of Hartree–Fock orbitals from PySCF 2.15.1. Those are in def2-TZVP. The level with the largest share (96%) of the orbital that ωB97X-D3(BJ)'s ion lacks is moved to ωB97M-V's vertical ionisation energy, as is any that lies above that, and the others keep Hartree–Fock's energies, which are often too deep. The rates depend strongly on those levels, so they're rougher than the peak. It's the total over all the ions that a collision gives, but leaves out excitation followed by autoionisation. Orbitals of like energies are listed together. Atoms beyond Ne have that basis uncontracted, and SBKJC core potentials, after Huo and Kim (Chem. Phys. Lett. 319, 576). Ionisation from those cores is left out.", "on_G₀W₀'s_levels": "The same sum, on ωB97X-D3(BJ)'s orbitals in that basis, with their binding energies from PySCF's G₀W₀ (density-fitted, by analytic continuation), and with no level moved. Each estimates a band of the photoelectron spectrum, without spin–orbit coupling, though beyond about 20 eV a real band often breaks up into satellites. Levels that DFT puts deeper than 40 eV only keep DFT's energies, and are marked so. A level's make-up is Löwdin's, in the free atoms' orbitals.", "dipole_and_polarisability": "ωB97M-V without its VV10 term, in PySCF, with all electrons in x2c-TZVPPall and diffuse functions. The polarisability is the electronic part alone, from the dipole in small static fields."}, "checks_against_measurements": ["On 1 measured peak cross section of a transition metal's compound, BEB on Hartree–Fock's levels is off by 0.30 Å² (2.0%), but that is too few to judge. BEB on G₀W₀'s levels is off by 9.7%.", "The rates, and the cross sections away from the peak, aren't checked.", "On 23 measured first photoelectron bands of transition metals' compounds (mostly closed shells), G₀W₀ is off by a mean of 0.25 eV (2.6%) and at most 0.7 eV, which passes the limit of 5% that was set beforehand. Their deeper levels aren't checked.", "On 16 measured polarisabilities (of hydrides, halides, three metallocenes and OsO4), ωB97M-V is off by a mean of 0.31 Å³ (3.6%), which passes the limit of 6% that was set beforehand, as do its trends. It had no case like this one, so this counts as unchecked."], "vertical_ionisation_energy_eV": {"ωB97M-V": 7.93, "PBE0-D3(BJ)": 7.73, "r²SCAN-D4": 7.57, "B2GP-PLYP-D3(BJ)": 7.78, "CCSD(T)": 7.9}, "Hartree–Fock_orbitals_[binding_eV,kinetic_eV,electrons]": [[9.6, 43.6, 2], [9.6, 60.6, 2, "moved to the ionisation energy"], [11.3, 39.5, 4], [11.7, 77.1, 4], [15.7, 50.9, 4], [16.0, 47.9, 2], [17.6, 35.5, 2], [18.0, 37.8, 4], [29.9, 51.5, 6], [65.5, 65.3, 6], [103.2, 43.6, 2], [422.9, 601.9, 6]], "BEB_cross_section_Å²": {"8 eV": 0.0089, "10 eV": 0.348, "12 eV": 1.02, "15 eV": 2.54, "20 eV": 5.18, "30 eV": 9.09, "50 eV": 12.5, "70 eV": 13.4, "100 eV": 13.2, "200 eV": 10.9, "500 eV": 6.57, "1000 eV": 4.03}, "its_peak": {"eV": 80, "Å²": 13.4}, "BEB_rate_coefficient_for_Maxwellian_electrons_m³_per_s": {"kT = 2 eV": {"value": 5.6e-16, "with_the_methods'_highest_and_lowest_ionisation_energies": [5.6e-16, 6.4e-16]}, "kT = 3 eV": {"value": 3.6e-15, "with_the_methods'_highest_and_lowest_ionisation_energies": [3.6e-15, 4e-15]}, "kT = 5 eV": {"value": 2e-14, "with_the_methods'_highest_and_lowest_ionisation_energies": [2e-14, 2.1e-14]}, "kT = 10 eV": {"value": 9.6e-14, "with_the_methods'_highest_and_lowest_ionisation_energies": [9.6e-14, 9.8e-14]}}, "on_G₀W₀'s_levels": {"G₀W₀_levels_[binding_eV,kinetic_eV,electrons,make-up]": [[7.7, 59.7, 2, "71% Rh 4d"], [8.7, 75.6, 4, "92% Rh 4d"], [8.8, 45.3, 2, "100% N 2p"], [10.2, 41.5, 4, "91% N 2p"], [14.1, 46.8, 2, "67% N 2p"], [14.1, 54.1, 4, "53% N 2p, 38% Rh 4d"], [16.3, 37.1, 6, "64% N 2p, 30% H 1s"], [25.8, 52.5, 6, "64% N 2s, 29% H 1s"], [55.6, 65.6, 2, "100% Rh 4p", "DFT's"], [57.6, 65.3, 4, "98% Rh 4p", "DFT's"], [90.4, 44.0, 2, "97% Rh 4s", "DFT's"], [391.8, 601.4, 6, "100% N 1s", "DFT's"]], "BEB_cross_section_Å²": {"8 eV": 0.0386, "10 eV": 0.791, "12 eV": 2.17, "15 eV": 4.2, "20 eV": 7.58, "30 eV": 12.1, "50 eV": 15.6, "70 eV": 16.4, "100 eV": 16.0, "200 eV": 12.9, "500 eV": 7.73, "1000 eV": 4.71}, "its_peak": {"eV": 74, "Å²": 16.4}, "BEB_rate_coefficient_for_Maxwellian_electrons_m³_per_s": {"kT = 2 eV": 1e-15, "kT = 3 eV": 6.2e-15, "kT = 5 eV": 3.1e-14, "kT = 10 eV": 1.3e-13}, "agreement": "Its first level, at 7.74 eV, is 3% below ωB97M-V's vertical ionisation energy without its spin–orbit shift. Its peak is 22% above that on Hartree–Fock's levels, and its rate at kT = 3 eV is 71% above theirs."}, "in_ωB97M-V": {"dipole_moment_D": 0.0, "mean_polarisability_Å³": 10.7}, "atoms_in_ωB97X-D3(BJ)_Å": "Rh 0.000 0.000 0.000; N -1.014 0.230 -1.508; H -2.000 0.016 -1.550; H -0.640 0.584 -2.376; N 0.164 1.365 1.211; H 0.894 2.060 1.165; H -0.468 1.491 1.988; N 0.851 -1.595 0.297; H 1.785 -1.792 -0.032; H 0.430 -2.361 0.802", "run_times": ["ωB97X-D3(BJ) relaxations of a neutral species, with its vibrations, and its single points in four functionals and with spin–orbit coupling, and its ions at that structure, its Hartree–Fock orbitals and its dipole in small fields, in PySCF (10 atoms): 797 s on 4 vCPUs (AMD EPYC).", "ωB97X-D3(BJ) single points of a neutral and its cation, with the neutral's Hartree–Fock orbitals and G0W0 levels, in PySCF (10 atoms): 24 s on 4 vCPUs (AMD EPYC)."]}